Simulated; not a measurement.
{"reaction": "[Pd(C₅H₇O₂)(H₂O)₂]⁺ ⇌ [Pd(C₅H₇O₂)(OH)(H₂O)] + H⁺", "what": "Loss of a proton from Pd(II) with 1 × acetylacetonate, at a net charge of +1", "ligand": {"name": "acetylacetonate", "as_a_neutral_molecule": "C₅H₈O₂", "SMILES_without_its_movable_protons,_and_with_its_donors_numbered": "CC(=[O:1])[CH-:3]C(C)=[O:2]"}, "about": "An equilibrium in water at 25 °C and infinite dilution, of the sort that decides what wet etches, cleans and polishes dissolve and keep in solution. A complex here has one central atom, and is given in its lowest form found, with whatever number of bound waters that has. Ions and ligands are crossed to fill series, so many of these species would really precipitate, polymerise or react further, or form too slowly to be seen, and none of that is considered.", "series": ["Loss of a proton from M(II) with 1 × acetylacetonate, at a net charge of +1", "Loss of a proton from Pd(II) with 1 × L, at a net charge of +1", "Loss of a proton from Pd(II) with n × acetylacetonate, at a net charge of +2 − n", "Loss of a proton from Pd(II) with 1 × acetylacetonate, at a net charge of q"], "method": {"solvent": "There are two models of the water, both inside a continuum. The fuller one gives each solute 12 explicit outer waters, beyond any that are bound to its centre. The other has no outer waters. The continuum has no hydrogen bonds, and hydrates small or highly charged ions too weakly, so without outer waters a reaction that neutralises charge is often too favourable by many powers of ten.", "structures": "The learned potential OrbMol-v2, with a cheap continuum and corrections from DFT, searched the number of bound waters, the donors, the protons' places, the shape and the conformation. The lowest forms were then relaxed in B3LYP-D4 by PySCF, in C-PCM water with SMD's radii, with def2-SVP on H to F, def2-TZVP on heavier atoms (less the main groups' f functions), and diffuse functions on N, chalcogens and halogens. They were ranked by their free energy in ωB97M-V, the main method, less 8 kJ/mol for each bound water, which is our estimate of its gain from outer waters. The lowest was given outer waters, as were any close second and any likely form with one or two more bound waters, which may last only among outer ones. The lowest of those was then taken, by that method and the potential's vibrations, or by DFT's own where those were in doubt. It's used in every method. The model with no outer waters uses the form from which that cluster was begun, which needn't be its own lowest. Except under its clusters, a species is described below as it is with no outer waters.", "outer_waters": "The learned potential searched about 250 arrangements of the outer waters on that form, and B3LYP-D4 relaxed the whole of the likeliest cluster in which the solute keeps its protons and ligands. Its vibrations are from one-sided differences of DFT's forces, less the potential's estimate of their anharmonic error. A solute X has the chemical potential of X(H₂O)₁₂, less that of (H₂O)₁₂ at a twelfth of the liquid's concentration. One minimum so stands for the liquid's many arrangements. Bound waters may come off as it relaxes, which leaves more than 12 outer ones, and those further ones are subtracted at water's own chemical potential. The solute's conformation isn't searched again among the waters, so it may keep an inner hydrogen bond that they would really open. A free ligand, or an ion with only water's ligands, usually has the mean of two or three independent searches. Any CCSD(T) value with outer waters is ωB97M-V's, plus what CCSD(T) changes in the reaction without them, in which each proton is for this counted as H₃O⁺ less H₂O. There is none if a species has another form among the waters.", "free_energies": "All methods share the terms for nuclear motion: a rigid rotor with B3LYP-D4's unscaled harmonic vibrations, from differences of its forces, with Grimme's free-rotor entropy for modes under about 100 cm⁻¹. Small imaginary wavenumbers, which waters' nearly free turns often give, count as real. The terms include the spin's multiplicity and the symmetry number, which for a complex and its clusters is that of its donors on the nearest ideal polyhedron, halved if it's chiral and its ligand isn't. A linear complex has the whole molecule's, if that is larger. Other forms, conformers and orbital degeneracy aren't counted. Solutes are at 1 mol/L, and water is the pure liquid.", "energies": "Final energies are single points by PySCF, in the def2-TZVPD basis with density fitting, in SMD's continuum of water at 25 °C, with SMD18's radii for Br and I and at least 2 Å for each metal. Elements past Kr have def2's scalar-relativistic core potentials, and there is no other relativity, no spin–orbit coupling and no counterpoise correction. The second continuum is C-PCM, with 1.2 times the van der Waals radii (1.32 Å for H, and at least 2.4 Å for metals) and no surface tensions. The values in a vacuum are on the same structures. There most ions with two or more negative charges don't bind their last electrons, which only the basis holds in. CCSD(T) is a composite estimate of its basis limit in a vacuum, with ωB97M-V's solvation energy added: Hartree–Fock in quadruple zeta, MP2's correlation extrapolated from triple and quadruple zeta (both by PySCF), and Psi4's DLPNO-CCSD(T) less its local MP2 in triple zeta, with its normal cut-offs, but for a tight one on pairs and looser ones on triples. The bases are jun-cc-pV(n+d)Z for H, B to F and Al to Cl, cc-pwCVnZ for the d block, and aug-cc-pwCVnZ less its highest diffuse shell for the heavier p block, with core potentials from Cu on. The d block's outer cores and the heavier p block's d shells are correlated, and other cores are frozen. On 14 small reactions of ours, the local approximation was 0.014 eV (0.6% of their mean size) from canonical CCSD(T) on average, and at most 0.04 eV (3%), and bound every complex a little too weakly.", "water": "With outer waters, a water molecule's chemical potential is the step from (H₂O)₁₂ to (H₂O)₁₃, by the means of about 16 searches of each. Without them, it's that of one molecule in the continuum, at 55.34 mol/L.", "protons": "With outer waters, the proton's chemical potential is calculated, as the step from (H₂O)₁₂ to H⁺(H₂O)₁₂. Without them it isn't calculated: its hydration free energy is −1112.5 kJ/mol, which Tissandier and colleagues derived from measurements (as given by Kelly, Cramer and Truhlar, J. Phys. Chem. B 111, 408).", "properties": "Charges, spins and Wiberg's bond orders are of ωB97M-V's orbitals in SMD, in intrinsic atomic orbitals that are built on the free atoms' Hartree–Fock orbitals. The frontier levels are that calculation's too, where the lowest empty one is often a diffuse state, and the dipole is about the centre of mass.", "tests": "Of 464 species that were searched again with twice the starts, 13 came out over 14 kJ/mol lower with outer waters, which is 2.5 powers of ten in a constant, and 13 as much higher. The largest fall was 25 kJ/mol. Of 925 searches of outer waters on ions that had several, 1 ended over 25 kJ/mol above their middle one, or the lower of two. Such a stray is left out, but wouldn't be noticed in a complex with a ligand, which nearly always has only one. In 189 reactions with no outer waters, ωB97M-V/def2-QZVPPD was 2.9 kJ/mol from the main method on average (4.2% of their free energies' mean size). In 189 reactions with no outer waters, ωB97M-V by Psi4 was 0.9 kJ/mol from the main method on average (1.3% of their free energies' mean size).", "runs": "The runs below include those on rival forms, whose warnings needn't apply to the forms that are used."}, "doubts": ["Some of these results are doubtful; see the notes after them."], "results": [{"model": "with 12 outer waters", "equation": "[Pd(C₅H₇O₂)(H₂O)₂]⁺ ⇌ [Pd(C₅H₇O₂)(OH)(H₂O)] + H⁺", "known_error": "Against 183 pKa values of complexes and oxoacids that were measured, or follow from measured constants, ωB97M-V's values with 12 outer waters were 1.6 powers of ten off on average (26% of their mean size), with a mean error of −0.3. The other methods' average misses were: PBE0-D3(BJ) 2.2, r²SCAN-D4 2.6, CCSD(T) 2.1 (on 81). Between like-charged cases that differ only in the ion or the ligand, the 1548 changes were off by 55% of their measured mean size, and 90% of the 1221 of a power of ten or more had the right sign. Within one oxidation state, the 563 changes were off by 80% of their measured mean size, and 85% of the 362 of a power of ten or more had the right sign. The check of ωB97M-V, whose marks were 2 powers of ten, 50% and 85%, was missed. For the 50 with this case's charges, the mean error was −0.1, with a standard deviation of 2.5. For the 4 with this ion, the mean error was +1.4. Too few have this ligand to give an error for those.", "scatter": "Independent searches of one solute's outer waters scatter by about 6 kJ/mol, which here is a standard deviation of about 1.4 in the value.", "pKa": {"ωB97M-V": 7.5, "PBE0-D3(BJ)": 7.0, "r²SCAN-D4": 6.0, "CCSD(T)": 7.3}, "agreement": "The 4 methods agree in sign, and span 1.5, or 20% of ωB97M-V's value. They share the structures and the model of the water, whose errors aren't in that spread."}, {"model": "with no outer waters", "equation": "[Pd(C₅H₇O₂)(H₂O)₂]⁺ ⇌ [Pd(C₅H₇O₂)(OH)(H₂O)] + H⁺", "known_error": "Against 184 pKa values of complexes and oxoacids that were measured, or follow from measured constants, ωB97M-V's values with no outer waters were 3.7 powers of ten off on average (61% of their mean size), with a mean error of −1.6. The other methods' average misses were: PBE0-D3(BJ) 3.7, r²SCAN-D4 3.6, LC-ωPBE-D3(BJ) 3.8, CCSD(T) 4.3 (on 98). Between like-charged cases that differ only in the ion or the ligand, the 1583 changes were off by 91% of their measured mean size, and 87% of the 1256 of a power of ten or more had the right sign. Within one oxidation state, the 564 changes were off by 118% of their measured mean size, and 85% of the 363 of a power of ten or more had the right sign. The check of ωB97M-V, whose marks were 2 powers of ten, 50% and 85%, was missed. For the 50 with this case's charges, the mean error was −2.6, with a standard deviation of 3.1. For the 4 with this ion, the mean error was −1.4. Too few have this ligand to give an error for those.", "pKa": {"ωB97M-V": 3.5, "PBE0-D3(BJ)": 5.9, "r²SCAN-D4": 4.3, "LC-ωPBE-D3(BJ)": 6.2, "CCSD(T)": 4.9}, "agreement": "The 5 methods agree in sign, and span 2.7, or 77% of ωB97M-V's value. They share the structures and the model of the water, whose errors aren't in that spread.", "in_another_continuum": {"ωB97M-V in C-PCM": 2.2}}], "free_energy's_parts_kJ_per_mol": {"ωB97M-V energy in a vacuum": 1007.6, "ωB97M-V SMD solvation": 180.4, "the protons' cited hydration": -1112.5, "B3LYP-D4 nuclear motion, with spin and symmetry": -55.6, "total with no outer waters": 19.9, "ωB97M-V change to the model with outer waters": 22.7, "total with 12 outer waters": 42.6}, "species": [{"species": "[Pd(C₅H₇O₂)(H₂O)₂]⁺", "spin": "singlet", "spins_tried": ["singlet"], "coordination_number": 4, "shape": "square planar", "opposite_each_other": ["H₂O and carbonyl O of C₅H₇O₂", "H₂O and carbonyl O of C₅H₇O₂"], "bonds_to_the_centre": [{"donor": "carbonyl O of C₅H₇O₂", "B3LYP-D4_lengths_Å": [1.965, 1.966], "ωB97M-V_bond_orders": [0.43, 0.43]}, {"donor": "H₂O", "B3LYP-D4_lengths_Å": [2.091, 2.091], "ωB97M-V_bond_orders": [0.26, 0.26]}], "ωB97M-V_charges_e": {"Pd": 1.02, "C₅H₇O₂": -0.36, "H₂O, on average": 0.17}, "most_positive_proton": {"on": "O", "ωB97M-V_charge_e": 0.448, "B3LYP-D4_bond_length_Å": 0.974}, "ωB97M-V_levels_eV": {"highest filled": -9.234, "lowest empty": -0.307}, "ωB97M-V_dipole_D": 5.95, "ωB97M-V_SMD_solvation_energy_kJ_per_mol": -262.4, "CCSD_T1_diagnostic": 0.02, "B3LYP-D4_zero_point_energy_kJ_per_mol": 428.5, "symmetry_number": 2, "searched": {"relaxations by the learned potential": 220, "constitutions ranked by DFT": 16, "forms that DFT began to relax": 6}, "B3LYP-D4_harmonic_wavenumbers_cm⁻¹": "124i 93i 64 74 86 90 136 153 174 181 229 261 275 302 398 403 445 480 566 582 588 662 683 711 734 744 820 963 974 1026 1035 1037 1050 1224 1300 1354 1358 1376 1418 1420 1426 1443 1548 1574 1588 1593 3040 3040 3117 3117 3168 3169 3233 3711 3713 3783 3785", "B3LYP-D4_atoms_Å": "Pd 0.000 0.000 0.000; C -2.544 -3.373 0.373; C -1.578 -2.292 0.767; O -1.243 -1.510 -0.198; C -1.120 -2.201 2.090; C -0.219 -1.251 2.592; C 0.185 -1.282 4.039; O 0.331 -0.307 1.913; H -2.097 -3.984 -0.428; H -3.456 -2.911 -0.038; H -2.806 -4.015 1.223; H -1.500 -2.940 2.794; H -0.315 -2.092 4.584; H 1.277 -1.410 4.107; H -0.061 -0.314 4.505; O -0.338 0.438 -2.016; O 1.268 1.659 0.114; H 0.474 0.640 -2.514; H 1.721 1.721 0.974; H -0.763 -0.298 -2.491; H 1.976 1.644 -0.555", "its_clusters_with_outer_waters": [{"hydrogen_bonds_given_to_the_outer_waters": 4, "hydrogen_bonds_taken_from_them": 3, "ωB97M-V_charge_on_them_e": 0.28, "B3LYP-D4_bonds_to_the_centre_Å": {"carbonyl O of C₅H₇O₂": [1.985, 1.988], "H₂O": [2.05, 2.07]}, "ωB97M-V_chemical_potential_less_that_with_no_outer_waters_kJ_per_mol": -14.8}], "the_first_cluster's_B3LYP-D4_atoms_Å": "Pd 0.000 0.000 0.000; C -1.820 -3.795 0.715; C -0.994 -2.564 0.957; O -0.955 -1.743 -0.035; C -0.332 -2.397 2.182; C 0.499 -1.325 2.543; C 1.184 -1.315 3.879; O 0.753 -0.300 1.812; H -1.347 -4.397 -0.078; H -2.817 -3.502 0.352; H -1.916 -4.405 1.622; H -0.462 -3.186 2.920; H 0.930 -2.199 4.477; H 2.274 -1.278 3.723; H 0.900 -0.402 4.426; O -0.823 0.351 -1.845; O 0.976 1.825 0.023; H -0.890 1.317 -2.108; H 1.832 1.708 0.536; H -0.276 -0.085 -2.563; H 1.249 2.177 -0.877; O -1.320 -0.331 -5.647; H -1.590 0.618 -5.513; H -1.197 -0.443 -6.601; O -2.072 4.512 -0.948; H -1.822 5.441 -1.065; H -1.637 4.230 -0.104; O 3.153 1.172 1.397; H 3.458 0.515 0.730; H 2.575 0.643 1.977; O -0.923 2.831 -2.739; H 0.050 2.973 -2.704; H -1.330 3.488 -2.116; O 0.552 -0.908 -3.738; H -0.019 -0.717 -4.521; H 0.243 -1.785 -3.397; O -0.717 -3.045 -2.615; H -0.863 -2.618 -1.748; H -1.522 -2.824 -3.142; O -1.993 2.247 -5.183; H -2.952 2.371 -5.111; H -1.632 2.507 -4.298; O -0.850 3.508 1.282; H -0.371 4.156 1.819; H -0.154 2.937 0.885; O -2.781 -2.260 -4.287; H -2.332 -1.542 -4.793; H -3.518 -1.824 -3.832; O 1.778 2.709 -2.336; H 2.440 3.415 -2.307; H 2.242 1.890 -2.679; O 2.876 0.405 -3.090; H 3.159 -0.003 -2.242; H 2.087 -0.116 -3.367; O 3.573 -0.725 -0.602; H 2.848 -1.341 -0.397; H 4.371 -1.277 -0.617"}, {"species": "[Pd(C₅H₇O₂)(OH)(H₂O)]", "spin": "singlet", "spins_tried": ["singlet"], "coordination_number": 4, "shape": "square planar", "opposite_each_other": ["H₂O and carbonyl O of C₅H₇O₂", "OH and carbonyl O of C₅H₇O₂"], "bonds_to_the_centre": [{"donor": "carbonyl O of C₅H₇O₂", "B3LYP-D4_lengths_Å": [1.983, 2.012], "ωB97M-V_bond_orders": [0.39, 0.33]}, {"donor": "OH", "B3LYP-D4_lengths_Å": [1.99], "ωB97M-V_bond_orders": [0.47]}, {"donor": "H₂O", "B3LYP-D4_lengths_Å": [2.101], "ωB97M-V_bond_orders": [0.24]}], "ωB97M-V_charges_e": {"Pd": 0.97, "C₅H₇O₂": -0.48, "OH": -0.65, "H₂O": 0.16}, "most_positive_proton": {"on": "O", "ωB97M-V_charge_e": 0.443, "B3LYP-D4_bond_length_Å": 0.973}, "ωB97M-V_levels_eV": {"highest filled": -8.827, "lowest empty": 0.441}, "ωB97M-V_dipole_D": 6.85, "ωB97M-V_SMD_solvation_energy_kJ_per_mol": -82.0, "CCSD_T1_diagnostic": 0.0202, "B3LYP-D4_zero_point_energy_kJ_per_mol": 394.0, "symmetry_number": 1, "searched": {"relaxations by the learned potential": 220, "constitutions ranked by DFT": 15, "forms that DFT began to relax": 9}, "other_forms": [{"form": "[Pd(C₅H₇O₂)(OH)(H₂O)₂]", "spin": "singlet", "shape": "square planar", "donors": {"C of C₅H₇O₂": 1, "H₂O": 2, "OH": 1}, "free_energy_above_it_with_no_outer_waters_kJ_per_mol": {"ωB97M-V": 27.8, "PBE0-D3(BJ)": 31.7, "r²SCAN-D4": 39.0, "LC-ωPBE-D3(BJ)": 28.4}}], "B3LYP-D4_harmonic_wavenumbers_cm⁻¹": "9 63 71 83 90 135 174 179 181 199 236 252 267 299 385 440 464 509 545 568 646 683 701 710 817 884 956 971 1026 1034 1038 1046 1226 1295 1357 1360 1385 1420 1422 1428 1446 1548 1578 1582 3038 3038 3114 3114 3162 3164 3225 3724 3785 3799", "B3LYP-D4_atoms_Å": "Pd 0.000 0.000 0.000; C -1.842 3.835 -0.187; C -0.819 2.753 -0.403; O -1.138 1.620 0.116; C 0.354 3.036 -1.118; C 1.405 2.144 -1.406; C 2.597 2.625 -2.187; O 1.451 0.913 -1.054; H -2.811 3.508 -0.599; H -1.983 3.991 0.895; H -1.545 4.781 -0.656; H 0.462 4.053 -1.492; H 2.504 3.679 -2.476; H 2.713 2.005 -3.091; H 3.507 2.490 -1.580; O -1.354 -1.021 1.041; O 1.114 -1.778 -0.124; H -2.072 -0.411 1.268; H 0.915 -2.388 0.607; H 2.074 -1.627 -0.090", "its_clusters_with_outer_waters": [{"hydrogen_bonds_given_to_the_outer_waters": 3, "hydrogen_bonds_taken_from_them": 5, "ωB97M-V_charge_on_them_e": -0.11, "B3LYP-D4_bonds_to_the_centre_Å": {"carbonyl O of C₅H₇O₂": [1.994, 2.011], "OH": [2.01], "H₂O": [2.065]}, "ωB97M-V_chemical_potential_less_that_with_no_outer_waters_kJ_per_mol": 0.8}], "the_first_cluster's_B3LYP-D4_atoms_Å": "Pd 0.000 0.000 0.000; C -1.206 4.024 -0.806; C -0.350 2.790 -0.800; O -0.891 1.770 -0.229; C 0.924 2.816 -1.386; C 1.829 1.746 -1.487; C 3.136 1.939 -2.202; O 1.639 0.564 -1.020; H -2.168 3.798 -1.294; H -1.431 4.314 0.234; H -0.718 4.860 -1.322; H 1.236 3.761 -1.828; H 3.295 2.984 -2.493; H 3.147 1.307 -3.105; H 3.962 1.599 -1.557; O -1.581 -0.730 1.004; O 0.863 -1.858 0.258; H -2.235 -0.027 1.177; H 0.406 -2.326 1.010; H 1.840 -1.803 0.532; O -2.454 -2.540 -0.759; H -2.158 -1.835 -0.109; H -1.668 -2.702 -1.324; O -2.210 -4.622 1.035; H -2.356 -3.948 0.325; H -1.749 -5.353 0.598; O 2.496 -1.595 -2.668; H 1.684 -2.141 -2.669; H 2.265 -0.839 -2.088; O -5.225 0.891 -0.781; H -4.935 0.106 -1.312; H -5.382 1.592 -1.432; O 4.367 -2.959 -1.177; H 4.231 -3.908 -1.320; H 3.700 -2.513 -1.758; O 3.305 -1.888 1.118; H 3.767 -2.392 0.405; H 3.080 -2.524 1.835; O -3.326 1.637 1.050; H -2.512 1.835 0.538; H -3.999 1.378 0.372; O 2.097 -3.358 3.156; H 1.158 -3.193 2.919; H 2.182 -4.323 3.182; O 0.062 -3.037 -2.071; H 0.413 -2.742 -1.197; H 0.201 -3.996 -2.092; O -0.566 -2.796 2.332; H -1.100 -3.541 1.968; H -1.068 -1.980 2.057; O -4.071 4.055 2.130; H -3.808 3.172 1.771; H -3.997 3.962 3.091; O -4.441 -1.333 -2.173; H -3.698 -1.784 -1.693; H -4.078 -1.105 -3.042"}], "notes_on_the_results": {"doubts": ["[Pd(C₅H₇O₂)(H₂O)₂]⁺: It has an imaginary wavenumber of 124i cm⁻¹, which was counted as real, so it may not be a minimum."]}, "run_times": ["a search by a learned potential (OrbMol-v2, with a cheap continuum), with single points and forces by B3LYP-D4 in C-PCM water in PySCF, 2 runs (23 to 27 atoms): 387 to 471 s each on 16 vCPUs (AMD EPYC).", "relaxation of the likeliest forms by B3LYP-D4 in C-PCM water, in PySCF, 3 runs (21 to 24 atoms): 163 to 667 s each on 8 vCPUs (AMD EPYC, Intel Xeon).", "a search by a learned potential (OrbMol-v2, with a cheap continuum), with single points by B3LYP-D4 in C-PCM water in PySCF (3 atoms): 18 s on 8 vCPUs (AMD EPYC).", "relaxation of the likeliest forms by B3LYP-D4 in C-PCM water, in PySCF (3 atoms): 17 s on 4 vCPUs (AMD EPYC).", "vibrations by B3LYP-D4 in C-PCM water, in PySCF (3 atoms): 5 s on 4 vCPUs (AMD EPYC).", "def2-TZVPD single points in PySCF, in four functionals in SMD water, and in ωB97M-V also in C-PCM and a vacuum, 7 runs (3 to 23 atoms): 11 to 1,186 s each on 4 vCPUs (AMD EPYC).", "vibrations by B3LYP-D4 in C-PCM water, in PySCF, 3 runs (20 to 23 atoms): 369 to 497 s each on 16 vCPUs (AMD EPYC).", "a search of outer waters by a learned potential (OrbMol-v2, with a cheap continuum), 2 runs (56 to 57 atoms): 691 to 1,351 s each on 32 vCPUs (AMD EPYC, Intel Xeon).", "relaxation with outer waters by B3LYP-D4 in C-PCM water, in PySCF, 2 runs (56 to 57 atoms): 901 to 2,014 s each on 16 vCPUs (AMD EPYC).", "vibrations with outer waters by B3LYP-D4 in C-PCM water, in PySCF, 4 runs (56 to 57 atoms): 2,461 to 3,769 s each on 32 vCPUs (AMD EPYC, Intel Xeon).", "def2-TZVPD single points in PySCF, in three functionals in SMD water, 2 runs (56 to 57 atoms): 981 to 1,113 s each on 32 vCPUs (AMD EPYC, Intel Xeon)."]}